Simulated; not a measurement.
{"title": "In (adatom) + Si (top layer) → In (top layer) + Si (adatom), on Si(001)-2×1, strained by +1.5% in its plane, with its path", "sort": "an adatom's exchange into the top layer", "process": "epitaxy on Si from the vapour, or its doping, pretreatment or contamination", "equation": "In (adatom) + Si (top layer) → In (top layer) + Si (adatom)", "surface": "Si(001)-2×1, strained by +1.5% in its plane: rows of dimers, eight to a cell. It is clean. Before the step it holds one adatom, in the lowest place that was found outside the top layer. The displaced atom ends wherever the lowest path that was found leaves it, which needn't be its own lowest place.", "series": [{"series": "an adatom's exchange into the top layer, as the dopant changes (crystal: Si; face: (001)-2×1; cover: none; strain: strained by +1.5% in its plane)", "what_changes": "the dopant", "here": "In"}, {"series": "an adatom's exchange into the top layer, as the strain changes (dopant: In; crystal: Si; face: (001)-2×1; cover: none)", "what_changes": "the strain", "here": "strained by +1.5% in its plane"}], "method": {"slab": "The slab has 7 atomic layers, and was built, before its strain, at the bulk's r²SCAN+rVV10 lattice constants. Its lowest two layers are held, as is the underside's ending of H. The top's reconstruction and cover were chosen, and weren't tested against others. For this record DFT relaxed all but the 64 held atoms of the slab's 145 (InSi₁₁₂H₃₂), in a periodic cell of 15.61 by 15.61 Å at 90° (2.44 nm²) that is 22.5 Å high.", "dft": "Plane-wave PAW DFT in our DFT code, with a cutoff of 510 eV (around which the plane waves fade out), the single k-point (0.25, 0.25), Gaussian smearing of 0.02 eV and a dipole correction. Structures were converged on r²SCAN+rVV10's own forces, to 0.03 eV/Å unless a doubt says otherwise, by our optimiser, in which a learned potential only chooses the next point. Each energy is then a single point with a search for lower electronic states, magnetic ones included. The values in HSE06-D3(BJ), rev-vdW-DF2 and RPBE are such single points on r²SCAN+rVV10's structures, and not those methods' own minima or saddles. RPBE has no dispersion term, so can put a state that dispersion binds, as it does a large adsorbed molecule, far too high.", "search": "Paths were searched with the potential PET-MAD (PET-MAD-S 1.6, learned from r²SCAN without spin), with D3(BJ) added. It relaxed 48 chains of images to 4 given ends, and found 43 paths, repeats included. 3 of the lowest paths were then tried in DFT. A path, or another reaction altogether, may exist.", "zero_point_terms": "They are harmonic, from the vibrations of 6 atoms at and around the reacting bonds, with all the others held. Each is for r²SCAN+rVV10's own states, and needn't suit a method whose value is between others. ", "warnings": "The optimiser's points go through the program's interface for dynamics, which can warn of a trajectory's energy whenever the search jumps to an unrelated structure. A real change of electronic state at a given structure shows against its single point, and is then listed as a doubt."}, "known_errors": ["This sort of step hasn't been checked against measurements. Where 17 of our saddles' energies from the gas were set against experiments, mostly for small molecules on silicon and metals, r²SCAN+rVV10 was off by 0.38 eV on average (70% of their mean size), and too low in 16. On the same structures the error was 0.30 eV (55%) in rev-vdW-DF2, 0.28 eV (51%) in RPBE.", "In 94 random steps of this kind, a second search with two to four times the tries found a path more than 0.1 eV lower, or one with no barrier, in 6, where barriers averaged 1.0 eV. Six slower ones hadn't ended, and neither search can find a mechanism that wasn't among its routes.", "On our structures, mostly of non-metals, VASP's single points repeated 133 of r²SCAN+rVV10's barriers to 0.008 eV on average (1% of their mean size), and 159 reaction energies to 0.012 eV (1%). A finer k-mesh moved such values by under 0.01 eV on average (under 1%), and by 0.17 eV at most.", "Energies are electronic ones, extrapolated to no smearing, with no zero-point, thermal or entropy terms and no spin–orbit coupling. They hold for this slab and coverage, and the slab's size wasn't varied for this case."], "doubts": ["Some of these results are doubtful; see the notes after them."], "reacting_bonds": {"where_the_product's_search_began": "the In adatom takes a top Si atom's place, and pushes it out onto the surface"}, "outcome": "No path for this step was found, so the barrier is unknown. One search ended thus: “The search hadn't ended after 168 DFT calculations.” The surface after the step is the product that the potential put first, relaxed by DFT. The lowest product found is another.", "values": [{"quantity": "barrier", "definition": "No path was found.", "eV": null}, {"quantity": "reaction energy", "definition": "The energy of the surface after the step less that of the surface before the step. It's negative where the step releases energy.", "eV": {"r²SCAN+rVV10": 0.43, "HSE06-D3(BJ)": 0.61, "rev-vdW-DF2": 0.77, "RPBE": 0.89}, "agreement": "The slab's 3 methods with dispersion agree on the sign, and span 0.34 eV, or 79% of r²SCAN+rVV10's value. RPBE, without dispersion, has the same sign as r²SCAN+rVV10.", "zero_point_term_to_add_eV": {"r²SCAN+rVV10": 0.0}}, {"quantity": "reaction energy to the lowest product found", "definition": "The same equation's energy, to the lowest product found, which DFT relaxed from a like state that this or another case had reached on the same face. This case's series take this value. In it Si11 is bonded to Si7, Si3 and Si19; In145 is bonded to Si23, Si27 and Si12.", "eV": {"r²SCAN+rVV10": 0.29, "HSE06-D3(BJ)": 0.4, "rev-vdW-DF2": 0.65, "RPBE": 0.71}, "agreement": "The slab's 3 methods with dispersion agree on the sign, and span 0.36 eV, or 124% of r²SCAN+rVV10's value. RPBE, without dispersion, has the same sign as r²SCAN+rVV10."}], "notes": ["HSE06-D3(BJ)'s values are less sure, since the program warned of the surface before the step and the surface after the step (dispersion reference change, gap may close)."], "states": {"about": "All of these are r²SCAN+rVV10's, unless a key names another method. An atom's number is its place in the cell, and a bonded neighbour is any atom within about 1.3 times the sum of the covalent radii, which at a saddle can be a mere contact. Energies count from the surface before the step, with any arriving gas far away. Bader's charges are left out where their basins were doubtful, and on a slab with covalent bonds between like atoms, where their signs can mislead. Löwdin's are on another scale, and are too positive by the electrons that their orbitals miss, as their mean shows. Atoms' moments are Hirshfeld's. A slab's gap and edges are those of the whole thin slab at its k-points, surface states and underside included, so they aren't the material's own. Those points omit Γ, so they can overstate even the slab's gap, and serve only to compare states. The dipole is the whole cell's, and is positive where its positive end is on top.", "in_order": [{"state": "the surface before the step", "is": "a minimum", "energy_eV": 0.0, "bonded_neighbours_Å": {"Si6": "Si5 2.35, Si18 2.37, Si22 2.37, In145 2.83", "In145": "Si6 2.83, Si10 2.86, Si22 3.16"}, "loewdin_charges_e": {"Si6": -0.06, "In145": 0.21, "mean of all atoms": 0.04}, "moments_muB": {"cell": 1.0, "Si5": 0.53, "Si9": 0.23, "In145": -0.12}, "gap_eV": {"r²SCAN+rVV10": 0.23, "HSE06-D3(BJ)": 0.44}, "band_edges_from_the_vacuum_eV": {"r²SCAN+rVV10": {"highest_filled": -4.83, "lowest_empty": -4.6}, "HSE06-D3(BJ)": {"highest_filled": -4.85, "lowest_empty": -4.41}}, "dipole_e_Å": -0.05}, {"state": "the surface after the step", "is": "a minimum", "energy_eV": 0.43, "bonded_neighbours_Å": {"Si6": "Si7 2.36, Si11 2.38, Si23 2.42", "In145": "Si5 2.61, Si18 2.62, Si22 2.62"}, "loewdin_charges_e": {"Si6": -0.02, "In145": 0.25, "mean of all atoms": 0.04}, "moments_muB": {"cell": -1.0, "Si12": -0.54, "Si8": 0.53, "Si9": -0.39, "Si1": -0.38}, "gap_eV": {"r²SCAN+rVV10": 0.29, "HSE06-D3(BJ)": 0.43}, "band_edges_from_the_vacuum_eV": {"r²SCAN+rVV10": {"highest_filled": -4.86, "lowest_empty": -4.57}, "HSE06-D3(BJ)": {"highest_filled": -4.89, "lowest_empty": -4.46}}, "dipole_e_Å": -0.09, "other_bonds_since_the_reactants": "Si5–In145, Si6–Si7, Si6–Si11, Si6–Si23 and Si18–In145 formed, and Si5–Si6, Si6–Si18, Si6–Si22, Si6–In145 and Si10–In145 parted"}]}, "structures": {"about": "Positions in Å of the reacting groups and the atoms that hold them, with the vacuum along +z. The slab is periodic in its plane, so two bonded atoms may be printed a cell apart. The minima and saddles are r²SCAN+rVV10's.", "the surface before the step": "Si5 0.86 3.91 14.78; Si6 3.21 3.94 14.83; Si7 8.46 3.91 15.13; Si10 3.19 7.74 14.88; Si11 8.79 7.81 14.44; Si18 3.80 1.91 13.75; Si22 3.76 5.84 13.53; Si23 7.91 5.75 13.71; In145 4.34 5.80 16.64", "the surface after the step": "Si5 0.09 3.91 15.33; Si6 7.36 5.84 15.82; Si7 8.67 4.10 14.91; Si10 3.03 7.86 14.37; Si11 8.60 7.66 14.89; Si18 3.87 1.94 13.70; Si22 3.90 5.87 13.69; Si23 7.84 5.87 13.45; In145 2.67 3.91 14.94"}, "notes_on_the_results": {"doubts": ["The program warned of the lowest product in HSE06-D3(BJ) (dispersion reference change).", "The program warned of the electronic state or energy of the surface after the step (changed order)."]}, "run_times": ["relaxations with the learned potential PET-MAD and D3(BJ), 5 runs (145 atoms): 93 to 264 s each on 8 vCPUs (AMD EPYC, Intel Xeon).", "r²SCAN+rVV10 relaxation in our DFT code, with the learned potential PET-MAD choosing the steps, 13 runs (145 atoms): 248 to 2,444 s each on 16 vCPUs (AMD EPYC, Intel Xeon).", "r²SCAN+rVV10 single point in our DFT code, with a search for lower electronic states, 13 runs (145 atoms): 178 to 1,044 s each on 16 vCPUs (AMD EPYC, AMD EPYC 9755, Intel Xeon).", "search for the step's paths with the learned potential PET-MAD and D3(BJ), 2 runs (145 atoms): 8,251 to 8,336 s each on 16 vCPUs (AMD EPYC).", "r²SCAN+rVV10 search for saddles and their ends in our DFT code, with the learned potential PET-MAD choosing the steps, 2 runs (145 atoms): 54,014 to 54,028 s each on 16 vCPUs (Intel Xeon).", "search for the lowest product with the learned potential PET-MAD and D3(BJ) (145 atoms): 152 s on 16 vCPUs (AMD EPYC).", "rev-vdW-DF2 single point in our DFT code, with a search for lower electronic states, 6 runs (145 atoms): 167 to 1,036 s each on 16 vCPUs (AMD EPYC, Intel Xeon).", "RPBE single point in our DFT code, with a search for lower electronic states, 6 runs (145 atoms): 128 to 712 s each on 16 vCPUs (AMD EPYC, Intel Xeon).", "HSE06-D3(BJ) single point in our DFT code, with a search for lower electronic states, 4 runs (145 atoms): 21 to 31 s each on one H100.", "r²SCAN+rVV10 force constants by finite differences in our DFT code, 4 runs (145 atoms): 1,277 to 2,070 s each on 16 vCPUs (AMD EPYC, Intel Xeon).", "HSE06-D3(BJ) single point in our DFT code, with a search for lower electronic states, 2 runs (145 atoms): 1,069 to 2,111 s each on 16 vCPUs (AMD EPYC 9755, Intel Xeon)."]}